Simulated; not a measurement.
{"step": "CH3C(CH3)NCCHN* → CH3C(CH2)NCCHN* + H*", "face": "CoAl(110)", "about": "Part of a network of reactions for the thermal atomic layer deposition of CoAl on itself. The slab was cut from the crystal at rev-vdW-DF2's lattice (a = 2.839 Å), and is 6.2 Å thick, with its lowest 50% of atoms held and Al and Co outermost. It's the face that NiAl and RhAl have lowest in rev-vdW-DF2, and its surface energy is 5% above that of CoAl's own lowest, (210), at the middle of the film's range of chemical potentials. In rev-vdW-DF2's tests of this slab with Cl, CO and an adatom, a finer k-mesh than the energies' moved an energy of adsorption by up to 0.02 eV (0.8%), a wider cell (where the site was the same) by 0.006 eV (0.3%), and more held layers by 0.04 eV (1.9%), where the percentages are of those energies' mean size. The clean slab has no moment in rev-vdW-DF2, but r²SCAN+rVV10 has a magnetic state that is 41 meV an atom lower, which isn't used.", "method": "Plane-wave PAW DFT in our DFT code. rev-vdW-DF2 made the structures and vibrations, from starts that learned potentials proposed, and r²SCAN+rVV10, optB88-vdW and RPBE are single points on those structures. optB88-vdW is close kin to rev-vdW-DF2, so their agreement shows little, and RPBE has no dispersion, so it binds large fragments too weakly. A star marks what is adsorbed. Each fragment is alone in its cell on a clean face, where a film that grows is crowded and rough. Energies are electronic, with no zero-point energy unless they say so. The slab is Al32Co32, with its lowest 32 atoms held, in a cell of 0.91 nm² by 25 Å, with a dipole correction. Its k-mesh is 2×2 shifted for structures and 3×3 shifted for energies, which are extrapolated from a Gaussian smearing of 0.2 eV. Each energy had a search for lower electronic states. rev-vdW-DF2's also tested for a magnet, and the other methods have spin only where it found one. Wavenumbers are with the slab held still, so by the reduced mass the stretch of a bond to one of its atoms is too low, by up to about half where that atom is much the lighter. Reactants and products are each at their lowest found, and apart, from runs that aren't among those timed here. Atoms count as bonded within 1.22 times the sum of their covalent radii plus 0.1 Å, and hollows of different stacking aren't told apart.", "search": "The learned potential PET-MAD began 18 scans and 40 guesses with the bonds half made, and refined the lowest, which it also tried at 24 other places. Another learned potential climbed from 32 copies of the lowest tops. DFT tried 3 of the lowest paths, and a lower one may exist. Moves between sites and conformers are taken to be faster than the step. One calculator jumped between all these structures, which is the likely cause of any warning on its trajectory's energy.", "known_errors": ["Against 15 barriers of small molecules on Ru, Rh, Ir and NiAl, derived from measurements (three are those of functionals that match molecular beams, one of them RPBE), the mean absolute error was 0.41 eV (46% of the mean size) in rev-vdW-DF2, 0.50 (55%) in r²SCAN+rVV10, 0.35 (39%) in optB88-vdW and 0.16 (18%) in RPBE. On average rev-vdW-DF2 put the 7 from the gas 0.56 eV (77%) too low, the 5 splittings on the surface 0.29 eV (31%) too low and the 3 recombinations 0.28 eV (22%) too high. In rev-vdW-DF2, 29 differences between them of over 0.2 eV (0.87 on average) were 58% off, and 86% had the right sign. So rev-vdW-DF2 missed our pass mark (0.2 eV and 25%, with differences under 50% off and 85% right in sign). RPBE met it. Trends between faces are barely tested. No measured case had a halogen, a precursor or a large ligand, or was on Mo or a silicide.", "A random 162 steps were searched again on PET-MAD alone, about three times as hard and from another seed. In rev-vdW-DF2 its top was over 0.1 eV lower (about 14% of a typical barrier) in 24, and that much higher in 11. Only 10 of the lower ones were converged saddles that lead to the products, and those were at most 0.5 eV lower.", "As a test of the program alone, VASP made r²SCAN+rVV10 single points on the same structures for 1099 steps of smaller fragments without spin. Its barriers differed from our DFT code's by a mean 0.004 eV (0.6% of their mean size), and by at most 0.03."], "outcome": "The top is a saddle that was converged on DFT's forces, with a negative curvature along its mode. DFT relaxations from its two sides gave the structures before and after it. Those could stop at 0.05 eV/Å, so either may be a shelf and no true minimum.", "top_above_the_reactants_eV": {"rev-vdW-DF2": 0.87, "r²SCAN+rVV10": 0.82, "optB88-vdW": 0.94, "RPBE": 1.17, "range": "0.35 eV, 37% of their mean size (0.12 eV without RPBE)"}, "reaction_energy_eV": {"rev-vdW-DF2": -0.21, "r²SCAN+rVV10": -0.38, "optB88-vdW": -0.04, "RPBE": 0.36, "range": "0.74 eV, 299% of their mean size (0.34 eV without RPBE)", "signs": "differ, but only by RPBE's"}, "rates": {"about": "By transition-state theory, at kT/h over the highest in free energy of the top and the two sides, with no tunnelling, diffusion or count of equivalent paths. Where two fragments meet, a constant is per site, and is to be multiplied by both coverages. The adsorbate's atoms vibrate harmonically on a rigid slab, with imaginary modes and those under 50 cm⁻¹ raised to that, which understates the entropy of what is loosely bound.", "°C": [200, 300, 400], "forward": {"rev-vdW-DF2_zero_point_change_to_the_top_eV": -0.18, "rev-vdW-DF2_prefactor_over_the_top_at_300_°C_per_s": "3.0e+12", "log10_rate_constant_per_s": {"rev-vdW-DF2": [5.1, 6.5, 7.4], "r²SCAN+rVV10": [5.6, 6.9, 7.7], "optB88-vdW": [4.3, 5.8, 6.8], "RPBE": [1.9, 3.8, 5.1], "range": [3.7, 3.1, 2.6], "range_without_RPBE": [1.3, 1.1, 0.9]}}, "backward": {"rev-vdW-DF2_zero_point_change_to_the_top_eV": 0.0, "rev-vdW-DF2_prefactor_over_the_top_at_300_°C_per_s": "1.2e+14", "log10_rate_constant_per_s": {"rev-vdW-DF2": [2.6, 4.7, 6.1], "r²SCAN+rVV10": [1.2, 3.5, 5.2], "optB88-vdW": [3.5, 5.4, 6.8], "RPBE": [5.3, 6.9, 8.1], "range": [4.1, 3.4, 2.9], "range_without_RPBE": [2.3, 1.9, 1.6]}}}, "in_rev-vdW-DF2": {"apart": {"CH3C(CH3)NCCHN*": "N to 1 Co; C to 1 Al and 1 Co; C to 1 Co; N to 1 Al and 2 Co", "CH3C(CH2)NCCHN*": "C to 1 Al and 2 Co; H to 1 Co; C to 1 Co (×2); N to 1 Al; C to 2 Al and 1 Co; N to 1 Al and 2 Co", "H*": "H to 2 Co"}, "along_the_path": {"before": {"eV_against_the_top_on_the_structures_mesh": -0.66, "parting_C1–H3_Å": 1.1, "bonded": "N to 1 Al; C to 1 Al and 2 Co; C to 1 Co; N to 2 Al and 1 Co"}, "top": {"eV_against_the_top_on_the_structures_mesh": 0.0, "parting_C1–H3_Å": 1.52, "bonded": "C to 1 Co (×2); H to 1 Co; N to 1 Al; C to 1 Al and 2 Co; N to 2 Al and 1 Co"}, "after": {"eV_against_the_top_on_the_structures_mesh": -0.52, "parting_C1–H3_Å": 2.44, "bonded": "C to 1 Co (×2); H to 1 Al and 2 Co; N to 1 Al; C to 1 Al and 2 Co; N to 2 Al and 1 Co"}}, "at_the_top": {"bonds_to_the_slab_Å": {"C1–Co(s)": [2.29], "H3–Co(s)": [1.59], "N10–Al(s)": [1.95], "C11–Co(s)": [1.92, 2.23], "C11–Al(s)": [2.38], "C12–Co(s)": [2.04], "N14–Al(s)": [1.93, 1.94], "N14–Co(s)": [2.01]}, "own_bonds_Å": {"C1–C5": 1.46, "C5–C6": 1.49, "C5–N10": 1.31, "N10–C11": 1.42, "C11–C12": 1.43, "C12–N14": 1.38}, "bader_charge_e": -2.16, "bader_charges_e": {"C1": -0.16, "C5": 0.59, "C6": 0.01, "N10": -1.42, "C11": -0.0, "C12": 0.33, "N14": -1.63}, "work_function_eV": {"clean": 5.0, "with_it": 3.89}, "d_band_centre_of_the_bonded_atoms_when_clean_eV": -0.72, "largest_move_of_a_slab_atom_Å": 0.21, "wavenumbers_cm-1": "965i 53 82 119 159 220 253 294 324 384 427 430 439 486 491 545 573 599 732 825 832 907 958 1008 1037 1103 1155 1199 1256 1314 1347 1384 1410 1420 1538 1601 2914 2954 2984 3010 3041 3045", "structure_Å": "C1 0.00 0.00 2.22; H2 -1.02 -0.39 2.08; H3 0.53 0.88 1.09; H4 0.00 0.86 2.90; C5 0.98 -1.04 2.54; C6 2.05 -0.81 3.56; H7 2.70 -1.69 3.65; H8 2.67 0.04 3.24; H9 1.62 -0.56 4.54; N10 0.97 -2.09 1.75; C11 1.94 -3.05 1.41; C12 1.74 -4.41 1.82; H13 1.02 -4.68 2.60; N14 2.51 -5.36 1.18; Co(s) -0.35 0.18 -0.04; Al(s) 0.28 -2.20 -0.06; Co(s) 2.90 -2.36 -0.11; Co(s) 1.27 -4.50 -0.16; Al(s) 3.87 -4.64 0.02; Al(s) 2.04 -6.86 0.05"}}, "doubts": ["Some of these results are doubtful; see the notes after them."], "notes_on_the_results": {"doubts": ["CH3C(CH3)NCCHN* has a moment, but r²SCAN+rVV10 would make the whole slab a magnet. So that method ran without spin, and its energy includes rev-vdW-DF2's change with spin, of -0.00 eV."]}, "run_times": ["a search for a fragment's poses with the learned potential PET-MAD (78 atoms): 589 s on 16 vCPUs (AMD EPYC).", "a search for a step's saddles with the learned potential PET-MAD (78 atoms): 1,386 s on 16 vCPUs (Intel Xeon).", "rev-vdW-DF2 search for a saddle and its ends in our DFT code, with the learned potential PET-MAD choosing the steps, 2 runs (78 atoms): 349 to 600 s each on 16 vCPUs (AMD EPYC).", "rev-vdW-DF2 relaxation of a slab in our DFT code (64 atoms): 17 s on 16 vCPUs (AMD EPYC).", "rev-vdW-DF2 single point on a slab in our DFT code, with a search for lower electronic states, 3 runs (64 to 78 atoms): 11 to 368 s each on 16 vCPUs (AMD EPYC).", "r²SCAN+rVV10 single point on a slab in our DFT code, with a search for lower electronic states, 2 runs (64 to 78 atoms): 66 to 102 s each on 16 vCPUs (AMD EPYC).", "optB88-vdW single point on a slab in our DFT code, with a search for lower electronic states, 2 runs (64 to 78 atoms): 23 to 32 s each on 16 vCPUs (AMD EPYC).", "RPBE single point on a slab in our DFT code, with a search for lower electronic states, 2 runs (64 to 78 atoms): 18 to 35 s each on 16 vCPUs (AMD EPYC, Intel Xeon).", "searches for saddles and their ends with a learned potential, and not DFT (78 atoms): 25 s on one shared H100.", "rev-vdW-DF2 force constants of an adsorbate by finite differences in our DFT code, 3 runs (78 atoms): 222 to 343 s each on 16 vCPUs (AMD EPYC)."]}